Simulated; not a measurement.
{"formula": "Ca(AsF6)2", "space_group": "I-42d", "property": "refractive index and optical absorption", "method": {"name": "r²SCAN by independent particles, moved to HSE06's gap, without excitons, local fields, phonons or spin–orbit coupling", "program": "dft", "known_error": "In our tests on 54 crystals with direct gaps over 1.2 eV, it missed the refractive index measured below the gap by 3% on average, while Abbe numbers were about a quarter too high, and absorption near the edge was often only half the measured."}, "notes": ["The onsets rest on HSE06's gap, which is too narrow in such halides, and leave out excitons, which lower a real edge and so take back part of that error. In our tests on five, that gap lay from 1.5 eV under the measured edge of absorption to 0.3 above it.", "The remaining notes are on the crystal's structure and ground state.", "The gap of a halide in r²SCAN is typically 25 to 35% too narrow, by our tests."], "caution": "The crystal's structure or ground state is in some doubt; see the notes after the results.", "values": {"refractive_index_at_long_wavelengths": 1.36, "electronic_permittivity": 1.85, "refractive_index_at_589_nm": 1.37, "refractive_index_at_589_nm_by_polarisation": {"across c": 1.36, "along c": 1.37}, "birefringence_at_long_wavelengths": 0.01, "birefringence_at_589_nm": 0.01, "abbe_number": 100, "onset_of_direct_absorption_at_1_per_μm_eV": 8.65, "onset_above_band_gap_eV": 0.42, "onset_of_direct_absorption_at_10_per_μm_eV": 9.06, "direct_absorption_at_589_nm_per_μm": 0, "efficiency_of_an_ideal_solar_cell_0.5_μm_thick_by_direct_absorption_percent": 0.0}, "structure": {"cell": {"a": 7.779, "c": 15.618}, "sites": [["Ca", "4a", 0, 0, 0], ["As", "8c", 0, 0, 0.2197], ["F", "16e", 0.0413, 0.1459, 0.8643], ["F", "16e", 0.0454, 0.1538, 0.7069], ["F", "16e", 0.063, 0.2186, 0.2165]], "relaxed_in": "r²SCAN", "starting_structure": "a guess, made by putting other elements into another crystal's structure, and relaxing or resizing it with learned potentials"}, "ground_state": {"method": "r²SCAN", "program": "dft", "energy_above_hull_meV_per_atom": 0, "magnetic_order": "none"}, "notes_on_the_results": {"notes": ["Every transition is moved up by 1.60 eV, which makes the least direct gap 8.24 eV, as in HSE06. That is also its band gap, to within 0.02 eV.", "The transition across r²SCAN's least direct gap, at Γ, is forbidden or nearly so: its Kane energy 2|p|²/m is under 0.01 eV. The first transition at that point whose mean Kane energy is 1 eV or more lies 0.73 eV higher.", "Direct absorption that is under 1 per μm, but can still matter in a thick piece, begins at the least direct gap of 8.24 eV.", "Some polarisation reaches 1 per μm at 8.61 eV, and at 8.74 eV all of them do, a spread of 0.12 eV. By axis, it is first reached at 8.61 eV across c and 8.74 eV along c.", "Up to 15 eV, the mean ε₂, smoothed by 0.1 eV, has peaks of 1.5 at 9.7 eV, 0.44 at 12.1 eV and 3.5 at 13.3 eV.", "The remaining notes are on the crystal's structure and ground state.", "Learned potentials relaxed some other structures of this formula and put them higher, and DFT didn't calculate them, so one may still be lower."]}, "run_times": {"this_property": ["HSE06 single point with band energies (30 atoms, 16 k-points, bands at 2 k-points): 35 s on 16 vCPUs (AMD EPYC).", "r²SCAN single point with independent-particle optics (30 atoms, 36 k-points, 18-point k-mesh for the optics, 246 bands, k·p interpolation between the k-points): 1.8 min on 4 vCPUs (AMD EPYC).", "r²SCAN single point with independent-particle optics (30 atoms, 36 k-points, 1 k-point for the optics, 82 empty bands): 52 s on 4 vCPUs (AMD EPYC).", "Together these used 20 vCPU-minutes."]}}